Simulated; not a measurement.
{"formula": "TiGeSi", "space_group": "C2/c", "property": "thermal expansion", "method": {"name": "the quasi-harmonic approximation to first order (Grüneisen's relation), by finite displacements in r²SCAN", "program": "The DFT code for the forces and stresses, with our own scripts for the phonons and their sums", "known_error": "In our test of r²SCAN on 24 metals, mostly elements, the mean coefficient near 300 K was typically 10% from the measured one, and nine in ten were within 27%, while along an axis r²SCAN and PBEsol differed by up to 7 × 10⁻⁶/K in seven metals, and by 17 in a layered one."}, "notes": ["The phonons are frozen waves at 3 special wavevectors, in supercells of up to 24 atoms, with the crystal pulled and pushed by up to 0.8%.", "The modes and the stiffness are kept as at 0 K, so above 300 K a real crystal's coefficient usually rises further than these do.", "The full quasi-harmonic approximation, which lets the crystal soften as it swells, is no surer than the first order. Here the full approximation takes each frequency as a straight line in the strain. In our test on seven cubic crystals, a fifth to a third of its rise over the first-order value came from that simplification.", "The listed modes are at the volume of 0 K, and their Grüneisen parameters are for pressure from all sides. A single mode's is less sure than a group's, above all at a low frequency.", "In a metal the axes are much less sure than their mean.", "Left out are defects, melting and other changes of phase, and any anharmonicity beyond the modes' shift with strain.", "A mean coefficient is over the directions, and at one temperature unless a range is named. The bulk moduli are Reuss's bound. Those at 0 and 300 K are the static lattice's at those temperatures' volumes, so they have only the softening that comes from swelling. The modes are grouped by frequency, and their Grüneisen parameters are weighted by heat capacity. Those, the thermal pressures and any compliances are at the volume of 0 K with zero-point motion, and the mean coefficient is the thermal pressure over three times the modulus there.", "Wavevectors q are in the reciprocal axes of the conventional cell."], "structure": {"cell": {"a": 4.901, "b": 8.438, "c": 4.963, "beta": 119.43}, "sites": [["Ti", "4e", 0, 0.1237, 0.25], ["Ge", "4e", 0, 0.7927, 0.25], ["Si", "4e", 0, 0.4634, 0.25]], "relaxed_in": "r²SCAN", "starting_structure": "an ordered model of a disordered alloy, made by putting other elements into a structure from the Materials Project or the Crystallography Open Database and relaxing it with the learned potential PET-OMat"}, "values": {"mean_linear_expansion_at_300_K_1e-6_per_K": 11.2, "expansion_by_axis_at_300_K_1e-6_per_K": {"a": 11.0, "b": 13.1, "c": 9.5}, "principal_expansions_at_300_K_1e-6_per_K": [9.4, 11.0, 13.1], "mean_linear_expansion_by_temperature_1e-6_per_K": {"100 K": 5.7, "200 K": 9.9, "300 K": 11.2, "400 K": 11.7, "500 K": 12.0, "700 K": 12.2, "1000 K": 12.4, "1300 K": 12.5}, "mean_linear_expansion_from_300_to_1000_K_1e-6_per_K": 12.1, "fully_quasi_harmonic_expansion_at_300_K_1e-6_per_K": 11.8, "electrons_part_of_expansion_1e-6_per_K": 0.1, "mean_gruneisen_parameter_at_300_K": 1.72, "mean_frequency_by_third_of_the_modes_cm-1": {"lowest": 143, "middle": 226, "highest": 312}, "gruneisen_parameter_by_third_of_the_modes": {"lowest": 1.7, "middle": 1.8, "highest": 1.8}, "part_of_mean_expansion_by_third_of_the_modes_1e-6_per_K": {"lowest": 3.8, "middle": 3.8, "highest": 3.5}, "thermal_pressure_at_300_K_MPa_per_K": 4.3, "zero_point_swelling_percent_of_volume": 0.6, "volume_at_300_K_Å3_per_atom": 15.08, "density_at_300_K_g_per_cm3": 5.45, "static_bulk_modulus_GPa": 132, "bulk_modulus_at_0_K_GPa": 129, "bulk_modulus_at_300_K_GPa": 126, "heat_capacity_at_constant_pressure_at_300_K_J_per_K_mol_atoms": 23.1, "specific_heat_at_300_K_J_per_g_K": 0.466, "electrons_part_of_heat_capacity_J_per_K_mol_atoms": 0.2, "calculated_wavevectors": [{"at": "q = (1/2, 0, 1/4)", "percent_of_zone": 25.0, "modes_as_cm-1_and_gruneisen_parameter": [[102, 2.3], [131, 1.6], [143, 1.7], [156, 1.9], [158, 1.3], [187, 1.45], [197, 1.59], [218, 1.58], [229, 1.91], [235, 1.78], [244, 1.59], [257, 2.08], [259, 2.17], [292, 1.67], [298, 1.59], [319, 1.65], [349, 1.64], [356, 1.61]]}, {"at": "q = (1/2, 0, −1/4)", "percent_of_zone": 25.0, "modes_as_cm-1_and_gruneisen_parameter": [[107, 1.6], [115, 1.6], [135, 1.9], [160, 1.7], [161, 1.8], [183, 1.81], [201, 1.74], [216, 1.52], [219, 1.75], [248, 2.1], [248, 1.59], [251, 1.49], [260, 2.16], [291, 1.81], [299, 1.66], [310, 1.61], [346, 1.6], [363, 1.62]]}, {"at": "q = (0, 1/2, 1/4)", "percent_of_zone": 50.0, "modes_as_cm-1_and_gruneisen_parameter": [[97, 1.6], [113, 1.8], [142, 1.8], [149, 1.5], [163, 1.4], [187, 1.55], [195, 2.02], [199, 1.67], [219, 1.72], [229, 1.65], [242, 1.75], [249, 1.98], [264, 2.07], [279, 1.72], [304, 1.72], [318, 1.82], [348, 1.56], [364, 1.61]]}]}, "ground_state": {"method": "r²SCAN", "program": "dft", "energy_above_hull_meV_per_atom": 96, "magnetic_order": "none"}, "notes_on_the_results": {"notes": ["As a check, a set that samples the zone more coarsely (2 special wavevectors, in supercells of up to 12 atoms) gives a mean coefficient of 11.3 × 10⁻⁶/K and a mean Grüneisen parameter of 1.74. In one direction the two sets' coefficients differ by up to 0.5 × 10⁻⁶/K. Both sets were chosen by the learned potentials PET-OMAD and PET-MAD, which give 11.5 and 16.8 × 10⁻⁶/K for the mean coefficient, on structures that the potentials relaxed and DFT didn't.", "In the coarser set of wavevectors, the Grüneisen parameters of the groups of modes differ by up to 0.19, and their mean frequencies by up to 7%.", "No mode at these wavevectors has a negative Grüneisen parameter.", "In so low a symmetry the expansion's principal directions needn't be the cell's axes. That of the lowest coefficient lies at 79° to a, 90° to b and 18° to c, and that of the highest at 90° to a, 0° to b and 90° to c. At the rate that holds at 300 K, β changes by +0.01° for each 1000 K.", "In DFT the crystal has no imaginary mode at the wavevectors that were calculated for these numbers, near the volume that zero-point motion gives it. The electrons are smeared by 0.25 eV, which can hide an instability that comes from states near the Fermi level. The crystal is stable throughout the zone in the learned potentials PET-OMAD, PET-MAD and PET-OMat, on structures that the potentials relaxed and DFT didn't.", "A separate calculation of its harmonic spectrum, by frozen waves, found no imaginary mode at its own wavevectors.", "The remaining notes are on the crystal's structure and ground state.", "Another structure of this formula, one from Alexandria in space group Cmcm, lies 40 meV per atom below the crystal."]}, "run_times": {"this_property": ["The learned potential PET-OMAD, relaxation, and quasi-harmonic phonons in supercells (6-atom unit cell): 92 s on 4 vCPUs (AMD EPYC).", "The learned potential PET-MAD, relaxation, and quasi-harmonic phonons in supercells (6-atom unit cell): 2.4 min on 4 vCPUs (AMD EPYC).", "The learned potential PET-OMat, relaxation, and quasi-harmonic phonons in supercells (6-atom unit cell): 91 s on 4 vCPUs (AMD EPYC).", "r²SCAN single point, 78 runs: from 23 s (6 atoms, 10×10×10 k-mesh) to 78 s (12 atoms, 144 k-points, 525 eV cutoff) on 4 vCPUs (AMD EPYC), summing to 58 min.", "r²SCAN single point, 224 runs: from 11 s (12 atoms, 168 k-points) to 58 s (24 atoms, 96 k-points) on 16 vCPUs (AMD EPYC), summing to 1.9 h.", "Together these used 35 vCPU-hours."]}}